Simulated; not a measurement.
{"formula": "Ti5FeSb2", "space_group": "I4/mcm", "property": "Mössbauer parameters", "of": {"nucleus": "121Sb"}, "method": {"name": "r²SCAN", "program": "dft", "known_error": "In our tests its isomer shifts missed 16 measured ones by 0.5 mm/s on average, and its quadrupole couplings missed 83 measured ones of various elements, three of them Sb's, by 10% in the median."}, "notes": ["The parameters are for atoms at rest. Velocities are for the γ ray of 37.13 keV. The coupling is eQVzz, for the ground level's tabulated quadrupole moment Q of −543 mb (Stone, IAEA, INDC(NDS)-0833, 2021).", "The hyperfine field rests on the calculated magnetic order, leaves out its orbital and dipolar parts, and isn't given as a value. At Sb in Pd₂MnSb it was 15% too large (Phys. Rev. C 13, OSTI 7362589).", "The isomer shift is against InSb, from the density at the nucleus by a straight line that is fitted to the measured shifts of 16 sites. In our tests that line put InSb itself at +0.47 mm/s, and not at zero. How well it ranks similar crystals hasn't been tested.", "Spin–orbit coupling is left out, which can move the gradients at and beside Sb. In our tests it moved some heavy elements' by next to nothing, and Bi's in Bi₂Se₃ by over half.", "The gradients are those of the magnetic state, whose order, uneven filling of the orbitals or slight distortion can give a site a gradient or an asymmetry that the structure's symmetry forbids.", "Where the asymmetry is near 1, the signs and Vzz's axis say little.", "The remaining notes are on the crystal's structure and ground state.", "r²SCAN puts the magnetic metals Cr, Fe and Co too low in energy beside many of their compounds, so one that has been made can seem unstable, most of all where that element is among its competing phases.", "r²SCAN can give a metal moments that are too large, or that the real one lacks, and can choose the wrong order."], "caution": "The crystal's structure or ground state is in some doubt; see the notes after the results.", "structure": {"cell": {"a": 10.438, "c": 5.104}, "sites": [["Ti", "4b", 0, 0.5, 0.25], ["Ti", "16k", 0.0725, 0.2064, 0], ["Fe", "4a", 0, 0, 0.25], ["Sb", "8h", 0.1636, 0.6636, 0]], "relaxed_in": "r²SCAN", "starting_structure": "a calculated one from the Materials Project"}, "values": {"sites": {"Sb": {"isomer_shift_mm_per_s": 2.14, "quadrupole_coupling_mm_per_s": -5.58, "Vzz_1e21_V_per_m2": 12.7, "asymmetry": 0.93, "Vzz_axis": "along c", "contact_hyperfine_field_T": null}}}, "ground_state": {"method": "r²SCAN", "program": "dft", "energy_above_hull_meV_per_atom": 31, "magnetic_order": "ferromagnetic", "kind_of_order_is_decided_in_this_method": false}, "notes_on_the_results": {"notes": ["At Sb the calculation gives a contact hyperfine field of −9.8 T, counted as positive along the crystal's net spin moment.", "By Löwdin's projections, Sb's valence shell holds 1.53 s and 3.92 p electrons, of which the p orbital along the axis of Vzz holds 1.28 electrons, and the two across it 1.32 each on average. These counts move charge from anions to cations, so they compare only between sites with like neighbours, and to about 0.03 electron. In our tests an imbalance of under 0.2 electron followed the gradient poorly. In a few test crystals an s electron was worth about −19 mm/s of shift, and a p electron +1.", "The remaining notes are on the crystal's structure and ground state.", "The magnetic order is undecided, since the lowest states are too close to rank with confidence."]}, "run_times": {"this_property": ["r²SCAN single point with electric field gradients, 2 runs (16 atoms, spin-polarised): 50 s (320 k-points) and 75 s (648 k-points) on 16 vCPUs (AMD EPYC).", "r²SCAN single point (16 atoms, 320 k-points, spin-polarised): 34 s on 16 vCPUs (AMD EPYC).", "Together these used 42 vCPU-minutes."]}}